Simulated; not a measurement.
{"conductor": "Mo (bcc)", "boundary": "Σ5 (001) twist boundary", "disorientation_deg": 36.9, "guest": "Mg", "series": ["The resistance that guests add to the Σ5 (001) twist boundary of Mo (bcc)", "The resistance that Mg adds to conductors' grain boundaries"], "method": "Landauer transmission at zero bias between two semi-infinite perfect crystals, from plane-wave PAW DFT in our DFT code, in r²SCAN, PBEsol and LAK (the meta-GGA of Lebeda, Aschebrock and Kümmel), all on one structure. The junction's potential comes from a slab of 166 atoms, with about 15 Å or more of each crystal, k-points that span 38 Å or more, a Gaussian smearing of 0.1 eV and no search for lower electronic states. Each crystal's potential comes from a bulk run of its own. The plane waves fade out smoothly around 450 eV in r²SCAN, 300 eV in PBEsol and 570 eV in LAK. The conductance per area, G, is averaged over the electrons' energies at 300 K, with the atoms at rest, and is summed over 588 inequivalent k-points in r²SCAN, which the program refined. With G₁ and G₂ the perfect crystals' ballistic conductances, the specific resistance is 1/G − (1/G₁ + 1/G₂)/2, a formula that takes the arriving electrons' directions to be randomised. 1 fΩ m² is 10⁻¹⁵ Ω m². Those sizes and methods are of the cell with 2.01 guests per nm². The clean boundary has the same cutoffs, in its own repeat.", "structure_found_by": "The clean boundary is flat, ordered and at 0 K. 1,030 trials on interatomic potentials, ranked by the learned potential PET-MAD, proposed its forms. r²SCAN relaxed the best in a periodic bicrystal, whose boundaries are about 13 Å apart, and this is the lowest that ended soundly, or the simplest that ties with it. It was then set between two perfect crystals at r²SCAN's lattice, which were held at the offset of that bicrystal's grains, and r²SCAN relaxed the 21 Å between them again, in a slab with about 7 Å or more of each. At 1.01 guests per nm², a learned potential proposed the guest's sites, r²SCAN relaxed 7 of them, and the lowest sound one was taken. Each denser cell starts from that site in a smaller repeat, with no new search, so it needn't be the lowest form at its coverage, and whether it would form wasn't calculated. Every cell was relaxed as a bicrystal with guests at one of its two boundaries, whose grains could part and slide, and then between perfect crystals as the clean one was. The guests are an ordered array, and not a random one. The dilute guest had no moment over 0.1 μB, so no cell has spin.", "tests": "On 15 ordered grain boundaries in 11 conductors, 25 Å of each crystal in the slab changed the resistance by at most 0.5%. Relaxing a region about 10 Å thicker around each of those boundaries changed its resistance by at most 2%. As a second code, SIESTA with TBtrans repeated 200 of our smaller ordered boundaries in PBEsol, on the same structures and by the same formula. Of those, 95 had a guest, and 183 were drawn at random. It gave no result on 2 more. Our DFT code's whole resistance differed from SIESTA's by a median 1.3%, and by at most 20%. In seven null tests, in which the guest was the host's own atom in a shaken supercell, the resistance came within 1.5% of the clean boundary's, and our margin for a real change is twice that. Without the refined run, what the guests add in the main method moved by a median 0.2% of the clean boundary's resistance, and by at most 3%, in 51 cells of 19 cases. A null test at copper's coherent twin was then 3.6% off, so without that run the margin is 7% at a boundary that reflects under a tenth.", "lab_check": "We found no usable measurement of what a known amount of an impurity adds to a boundary's resistance. On elemental metals' clean boundaries this method missed its lab check, as in earlier studies, since real polycrystals resisted up to several times as much.", "the_dilute_site": {"about": "In r²SCAN, PBEsol and RPBE, on r²SCAN's structures, scaled to each method's lattice, at a fixed length and at 0 K. A negative energy favours the boundary over the guest's lowest site in the bulk. In 20 tests, twice the area moved such an energy by about 0.04 eV on average (3 to 6% of the mean size), and by 0.2 eV at most. The lab check above isn't of these energies.", "sort": "in place of Mo", "distance_from_the_boundary's_plane_A": 0.0, "segregation_energy_eV": {"r²SCAN": -0.34, "PBEsol": -0.26, "RPBE": -0.31}}, "by_coverage": [{"guests_per_nm2": 1.01, "guests'_spacing_along_their_rows_and_between_those_A": [10.0, 9.9], "doubts": ["Some of these results are doubtful; see the notes after them."], "results": {"r²SCAN": {"specific_resistance_fOhm_m2": 1.1, "conductance_per_fOhm_m2": 0.5251, "perfect_crystal's_ballistic_conductance_per_fOhm_m2": 1.24, "percent_of_channels_reflected": 57.5, "percent_that_must_reflect_for_want_of_a_channel_at_the_same_wavevector_of_this_cell": 4.0, "program's_estimate_of_the_k_sum's_error_in_the_conductance_percent": 0.7}, "PBEsol": {"specific_resistance_fOhm_m2": 1.05, "conductance_per_fOhm_m2": 0.5439, "perfect_crystal's_ballistic_conductance_per_fOhm_m2": 1.27, "percent_of_channels_reflected": 57.3, "percent_that_must_reflect_for_want_of_a_channel_at_the_same_wavevector_of_this_cell": 4.0, "program's_estimate_of_the_k_sum's_error_in_the_conductance_percent": 0.7}, "LAK": {"specific_resistance_fOhm_m2": 1.15, "conductance_per_fOhm_m2": 0.5023, "perfect_crystal's_ballistic_conductance_per_fOhm_m2": 1.2, "percent_of_channels_reflected": 58.0, "percent_that_must_reflect_for_want_of_a_channel_at_the_same_wavevector_of_this_cell": 3.0, "program's_estimate_of_the_k_sum's_error_in_the_conductance_percent": 0.8}}, "clean_boundary's_specific_resistance_fOhm_m2": {"r²SCAN": 1.12, "PBEsol": 1.07, "LAK": 1.19}, "added_resistance_fOhm_m2": {"r²SCAN": -0.02, "PBEsol": -0.02, "LAK": -0.03}, "added_as_percent_of_the_clean": {"r²SCAN": -2, "PBEsol": -2, "LAK": -3}, "agreement": "The change is within our margin of 3% in every method.", "in_r²SCAN": {"guest's_neighbours_within_1.25_times_its_shortest_bonds_A": {"Mo": [2.73, 2.73, 2.89, 2.89, 2.91, 2.91, 2.94, 2.94, 3.03, 3.03, 3.24, 3.25]}, "widening_over_the_clean_boundary_A": 0.03, "grains'_slide_from_the_start_A": 0.01, "largest_change_in_a_distance_under_3.5_A_from_the_start_A": 0.02, "guest's_Bader_charge_e": 1.56}, "notes_on_the_results": {"doubts": ["In r²SCAN and PBEsol and LAK this cell or the clean one lacks the second, refined self-consistent run, so their difference is less sure.", "In the transmission's longer slab r²SCAN leaves a force of 0.12 eV/Å on a relaxed atom."]}}, {"guests_per_nm2": 2.01, "guests'_spacing_along_their_rows_and_between_those_A": [7.0, 7.1], "doubts": ["Some of these results are doubtful; see the notes after them."], "results": {"r²SCAN": {"specific_resistance_fOhm_m2": 1.14, "conductance_per_fOhm_m2": 0.513, "perfect_crystal's_ballistic_conductance_per_fOhm_m2": 1.23, "percent_of_channels_reflected": 58.5, "percent_that_must_reflect_for_want_of_a_channel_at_the_same_wavevector_of_this_cell": 7.0, "program's_estimate_of_the_k_sum's_error_in_the_conductance_percent": 0.9}, "PBEsol": {"specific_resistance_fOhm_m2": 1.09, "conductance_per_fOhm_m2": 0.533, "perfect_crystal's_ballistic_conductance_per_fOhm_m2": 1.27, "percent_of_channels_reflected": 58.1, "percent_that_must_reflect_for_want_of_a_channel_at_the_same_wavevector_of_this_cell": 7.0, "program's_estimate_of_the_k_sum's_error_in_the_conductance_percent": 0.7}, "LAK": {"specific_resistance_fOhm_m2": 1.2, "conductance_per_fOhm_m2": 0.492, "perfect_crystal's_ballistic_conductance_per_fOhm_m2": 1.2, "percent_of_channels_reflected": 58.8, "percent_that_must_reflect_for_want_of_a_channel_at_the_same_wavevector_of_this_cell": 6.0, "program's_estimate_of_the_k_sum's_error_in_the_conductance_percent": 0.7}}, "clean_boundary's_specific_resistance_fOhm_m2": {"r²SCAN": 1.12, "PBEsol": 1.07, "LAK": 1.19}, "added_resistance_fOhm_m2": {"r²SCAN": 0.02, "PBEsol": 0.02, "LAK": 0.01}, "added_as_percent_of_the_clean": {"r²SCAN": 2, "PBEsol": 2, "LAK": 1}, "agreement": "The change is within our margin of 3% in every method.", "in_r²SCAN": {"guest's_neighbours_within_1.25_times_its_shortest_bonds_A": {"Mo": [2.74, 2.74, 2.9, 2.9, 2.9, 2.91, 2.94, 2.95, 3.04, 3.04, 3.22, 3.23]}, "widening_over_the_clean_boundary_A": 0.05, "grains'_slide_from_the_start_A": 0.02, "largest_change_in_a_distance_under_3.5_A_from_the_start_A": 0.07, "guest's_Bader_charge_e": 1.56}, "notes_on_the_results": {"doubts": ["In r²SCAN and PBEsol and LAK this cell or the clean one lacks the second, refined self-consistent run, so their difference is less sure.", "In the transmission's longer slab r²SCAN leaves a force of 0.12 eV/Å on a relaxed atom."]}}], "the_boundary": {"about": "In r²SCAN, for the clean boundary in the periodic bicrystal. A bond joins atoms within 3.8 Å. An atom is disturbed if its neighbours lie, as a root mean square, over a tenth of the shortest bond from their places in either grain.", "lattice_constants_A": [3.151, 3.151, 3.151], "energy_J_m2": 2.285, "excess_volume_A3_per_A2": 0.18, "repeat's_area_A2": 49.6, "the_boundary's_plane_is": "no mirror or glide plane", "disturbed_atoms_per_nm2": 36.3, "net_bonds_missing_per_nm2": 8.1, "shortest_distances_A": {"bicrystal": {"Mo–Mo": 2.51}, "bulk": {"Mo–Mo": 2.73}}}, "structure_at_2.01_guests_per_nm2": {"guest's_place_among_the_atoms_between_counted_from_0": 32, "repeat_in_the_plane_A": [[4.9818, -4.9818, 0.0], [4.9818, 4.9818, 0.0]], "lower_crystal": {"fills_the_heights_below_A": 2.612, "vectors_A": [[2.9891, -0.9964, 0.0], [0.9964, 2.9891, 0.0], [-1.9927, -0.9964, 1.5754]], "atoms_A": [["Mo", 1.495, -0.496, 6.55]]}, "atoms_between_A": [["Mo", 5.481, 1.496, 3.403], ["Mo", 1.495, -0.497, 3.404], ["Mo", 2.494, 2.493, 3.407], ["Mo", 8.47, 0.501, 3.406], ["Mo", 4.486, -1.494, 3.404], ["Mo", 3.488, 0.504, 4.964], ["Mo", 4.485, 3.491, 4.975], ["Mo", 5.482, -3.483, 4.964], ["Mo", 6.478, -0.495, 4.975], ["Mo", 2.495, -2.487, 4.967], ["Mo", 1.491, -0.493, 6.554], ["Mo", 4.486, -1.492, 6.551], ["Mo", 2.495, 2.494, 6.56], ["Mo", 5.483, 1.496, 6.557], ["Mo", 8.469, 0.497, 6.56], ["Mo", 5.48, -3.488, 8.102], ["Mo", 3.485, 0.507, 8.1], ["Mo", 2.498, -2.484, 8.111], ["Mo", 4.487, 3.483, 8.146], ["Mo", 6.481, -0.488, 8.155], ["Mo", 4.509, -1.511, 9.682], ["Mo", 1.486, -0.494, 9.693], ["Mo", 5.483, 1.495, 9.697], ["Mo", 7.49, -2.454, 9.704], ["Mo", 8.465, 0.469, 9.705], ["Mo", 3.47, 0.427, 11.136], ["Mo", 5.468, -3.46, 11.142], ["Mo", 2.583, -2.435, 11.201], ["Mo", 4.608, 3.346, 11.346], ["Mo", 6.336, -0.367, 11.387], ["Mo", 7.411, -2.307, 12.71], ["Mo", 8.489, 0.228, 12.727], ["Mg", 1.372, -0.142, 13.125], ["Mo", 4.545, -1.956, 13.125], ["Mo", 6.728, 1.992, 13.519], ["Mo", 4.191, 0.914, 13.537], ["Mo", 6.131, -0.16, 14.86], ["Mo", 4.864, 3.09, 14.901], ["Mo", 4.064, -3.915, 15.045], ["Mo", 3.04, -1.03, 15.104], ["Mo", 1.944, 1.955, 15.111], ["Mo", 6.968, 1.967, 16.541], ["Mo", 4.044, 0.992, 16.543], ["Mo", 7.994, -1.015, 16.55], ["Mo", 1.023, -0.03, 16.554], ["Mo", 4.987, -1.989, 16.565], ["Mo", 6.011, -0.017, 18.092], ["Mo", 5.0, 2.971, 18.101], ["Mo", 4.015, -4.0, 18.136], ["Mo", 3.011, -1.018, 18.144], ["Mo", 2.025, 1.969, 18.147], ["Mo", 6.996, 1.971, 19.687], ["Mo", 7.996, -1.014, 19.69], ["Mo", 4.012, 0.979, 19.687], ["Mo", 5.007, -2.012, 19.696], ["Mo", 1.024, -0.025, 19.693], ["Mo", 2.022, 1.972, 21.282], ["Mo", 6.005, -0.02, 21.272], ["Mo", 5.008, 2.97, 21.272], ["Mo", 4.012, -4.002, 21.28], ["Mo", 3.017, -1.015, 21.283], ["Mo", 1.021, -0.02, 22.843], ["Mo", 5.006, -2.011, 22.843], ["Mo", 4.011, 0.978, 22.84], ["Mo", 7.995, -1.016, 22.844], ["Mo", 7.001, 1.972, 22.841]], "upper_crystal": {"fills_the_heights_above_A": 23.635, "vectors_A": [[2.9891, 0.9964, 0.0], [-0.9964, 2.9891, 0.0], [-0.9964, -1.9927, 1.5754]], "atoms_A": [["Mo", 3.015, 3.965, 19.697]]}}, "run_times": ["r²SCAN relaxation between two leads, in our DFT code (106 atoms): 16 s on one H200.", "r²SCAN relaxation of a bicrystal and its third vector, in our DFT code, 2 runs (82 to 164 atoms): 12 to 25 s each on one H100.", "r²SCAN relaxation of a bicrystal and its third vector, in our DFT code, 2 runs (82 to 164 atoms): 91 to 256 s each on 32 vCPUs (AMD EPYC 9755, Intel Xeon).", "r²SCAN relaxation between two leads, in our DFT code, 2 runs (106 to 212 atoms): 747 to 1,337 s each on 32 vCPUs (AMD EPYC, Intel Xeon).", "r²SCAN transmission in our DFT code, 2 runs (166 to 332 atoms): 188 to 665 s each on one H100.", "PBEsol transmission in our DFT code, 2 runs (166 to 332 atoms): 213 to 549 s each on one H100.", "LAK transmission in our DFT code, 3 runs (166 to 332 atoms): 226 to 795 s each on one H100.", "r²SCAN transmission in our DFT code (166 atoms): 4,591 s on 32 vCPUs (AMD EPYC 9755).", "PBEsol transmission in our DFT code (166 atoms): 4,577 s on 32 vCPUs (AMD EPYC 9755)."]}